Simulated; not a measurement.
{"material": "amorphous SiO₂/largely crystalline HfO₂ with an oxide layer of 50% Ac and 50% Ce, at 3.6×10¹⁴ cations/cm²", "family": "thinner and thicker dipole layers between amorphous silica and largely crystalline hafnia", "design": {"dopant": "Ce", "codopant": "Ac", "share": 50, "cations": 4}, "added_cations_1e14_per_cm2": {"Ac": 1.81, "Ce": 1.81}, "method": "Learned potentials made this structure. NEP89 quenched the two films, and PET-MAD relaxed them, and then, with every mass set to 25 u, melted the middle of the stack at 5000 K, held it at 3200 K for 4.5 ps, cooled it to 1400 K in 9 ps and then to 100 K, and relaxed it. r²SCAN at 500 eV (PAW, Γ point, dipole correction) then relaxed it for up to 12 steps, towards 0.12 eV/Å. Atoms tagged 0 stayed where the potentials put them, and those tagged 2 moved as one body. The undoped stacks' and crystalline oxides' values were calculated beforehand in the DFT code, with the same PAW files. A threshold shift is the vacuum step of a blank, which is the same stack with a layer of HfO₂, less this stack's. The blank's layer has as many cations as this one. What HSE06 adds to the blank is taken from a blank with eight. No cell was tested for whether bonds still join the silica to the hafnia.", "check_against_measurements": "At this dose the method failed its check. With La, Al and Y, mean shifts from the blank were 0.165 V off, where predicting no shift gives 0.166, though the three came out in the measured order. From the stack with no layer, which wasn't the check's zero, they were 0.05 V off. The measured values were interpolated or scaled from other doses, and the other elements and quantities are unchecked at this one. No measured shift was compared for Ac. No measured shift was compared for Ce.", "limits": "There is no silicon channel, gate metal or fixed charge, and the layer was put at the interface by hand. The potentials have no explicit long-range electrostatics. PET-MAD's energies favour large dipoles more than r²SCAN's do, so it probably exaggerates differences between layers. The slab's free faces can set its gap. The melt's height is fixed by an assumed volume for each oxide, which the added thickness mostly repeats.", "note": "This is one small glass. Its step scatters from glass to glass by 0.6 to 1.2 V, depending on the layer, so only the mean of many is a prediction. A state's shares are as the DFT code divides it among the atoms, and another division would give other shares.", "zero_of_the_shifts": "The blank only adds HfO₂ to HfO₂, which should shift nothing, yet its vacuum step lies 0.21 ± 0.05 V from that of the stack with no layer, for an unknown cause. So the zero of these shifts is unsure by about that much, and those from the blank were mostly more negative than the measured ones.", "threshold_shift_of_all_cells_V": {"mean": -0.385, "standard_error": 0.079, "cells": 124, "mean_from_the_stack_with_no_layer": -0.179}, "r2SCAN": {"vacuum_step_hafnia_less_silica_eV": -0.859, "slab_gap_eV": 0.464, "highest_filled_state_shares": {"Si": 0.0, "O": 0.95, "Hf": 0.05, "Ac": 0.0, "Ce": 0.0}, "lowest_empty_state_shares": {"Si": 0.0, "O": 0.03, "Hf": 0.0, "Ac": 0.0, "Ce": 0.96}, "threshold_shift_V": -0.719, "largest_force_left_eV_per_angstrom": 0.544, "dopants": {"Ac": {"effective_coordination_number": 6.09, "oxygen_bond_angstrom": 2.502, "share_of_its_oxygens_on_Si": 0.75, "share_of_its_oxygens_on_Hf": 0.42}, "Ce": {"effective_coordination_number": 4.44, "oxygen_bond_angstrom": 2.213, "share_of_its_oxygens_on_Si": 0.67, "share_of_its_oxygens_on_Hf": 0.56}}, "Si_O_Si_bridges": 41, "oxygens_on_one_Si": 14, "O_O_bonds": 0}, "structure_from_the_learned_potentials": {"cell_angstrom": [10.5, 10.5, 28.0], "elements": "Si O O O O Si O Si O O O O O O O O Si O O O O Si Si O Si Si Si Si O O O O O O O O O Si O O O Si Si O O O Si O Si Si Si Si O O Si O O O O O O O Si Si O O Si Si O Si O O O O O O O Hf O O O O O O Hf Hf Hf Hf Hf Hf Hf O O Hf Hf Hf Hf Hf Hf Hf Hf Hf Hf O O O O O Hf O O O Hf O O Hf O O O O O O O O O O O O O Hf O O Hf O O O O O Hf O O O O O Ac Ce O Ac O O Ce O O O O", "tags": "00000110011001011111111110001000100000011011111001110100100101001111111022111212111212111222212111111221221221112122111222122212221122221112211211111111111", "positions_angstrom": [[9.438, 1.567, 7.319], [3.667, 6.087, 7.478], [10.252, 8.343, 5.699], [7.912, 2.169, 7.472], [0.241, 3.894, 8.6], [9.933, 9.248, 11.82], [1.917, 2.741, 15.142], [0.986, 3.529, 7.227], [6.335, 0.138, 7.234], [6.274, 5.952, 11.724], [7.268, 0.641, 10.614], [3.45, 8.221, 9.002], [4.907, 9.695, 5.342], [4.625, 0.17, 10.83], [9.073, 8.654, 8.198], [1.285, 2.287, 10.717], [1.323, 3.593, 11.74], [5.573, 2.384, 11.704], [1.957, 5.95, 14.551], [5.087, 3.123, 14.295], [5.495, 8.358, 15.498], [6.072, 7.2, 10.739], [6.157, 2.627, 13.209], [7.271, 3.832, 12.888], [9.918, 4.777, 9.692], [6.342, 1.71, 7.589], [2.511, 9.424, 8.412], [1.383, 8.343, 5.902], [0.516, 8.714, 12.982], [2.467, 2.821, 7.349], [5.47, 8.047, 7.282], [5.261, 2.635, 6.773], [4.95, 10.085, 13.542], [9.355, 0.16, 6.538], [1.267, 4.969, 6.553], [10.402, 2.577, 6.463], [9.43, 6.233, 8.939], [3.481, 10.419, 5.754], [10.253, 1.352, 8.713], [1.888, 10.418, 9.49], [5.3, 6.53, 9.492], [2.72, 5.62, 6.232], [7.918, 5.933, 15.384], [8.723, 3.924, 10.286], [5.688, 1.921, 9.069], [5.228, 8.291, 11.586], [0.66, 2.084, 14.318], [7.583, 8.795, 5.953], [6.082, 9.27, 6.418], [5.802, 1.243, 10.528], [4.434, 9.641, 12.072], [8.941, 7.677, 9.471], [2.229, 6.995, 5.468], [10.416, 0.159, 11.082], [9.071, 9.065, 6.609], [2.196, 9.582, 5.183], [8.623, 9.629, 12.592], [1.453, 8.596, 7.508], [3.56, 4.339, 5.566], [7.462, 7.755, 10.126], [3.37, 10.364, 7.394], [9.959, 8.15, 10.647], [4.518, 7.212, 8.291], [3.714, 2.834, 6.252], [7.178, 1.459, 13.598], [8.809, 6.027, 12.586], [1.77, 9.709, 13.443], [7.327, 5.442, 12.798], [0.569, 4.844, 10.975], [0.764, 0.957, 9.931], [5.951, 0.585, 15.999], [3.457, 1.497, 5.322], [0.332, 9.835, 20.79], [3.837, 2.061, 20.998], [0.38, 3.629, 17.155], [1.138, 0.719, 13.556], [7.374, 3.117, 17.133], [7.335, 0.589, 22.379], [5.546, 3.462, 19.071], [7.331, 9.835, 20.792], [3.918, 3.642, 16.973], [0.383, 6.329, 17.117], [3.591, 1.071, 16.856], [5.583, 6.996, 22.81], [7.296, 4.643, 18.648], [3.835, 0.587, 22.378], [9.303, 2.314, 17.229], [7.199, 9.957, 18.75], [2.074, 7.515, 17.547], [2.084, 8.426, 21.275], [9.084, 3.179, 21.294], [9.082, 4.553, 22.764], [2.085, 1.739, 22.814], [9.149, 7.491, 17.46], [5.584, 8.426, 21.274], [0.229, 9.966, 18.687], [2.157, 2.444, 17.25], [5.468, 2.068, 17.273], [5.439, 7.562, 17.397], [3.901, 4.891, 18.664], [4.197, 9.922, 15.652], [7.333, 5.846, 22.389], [3.833, 5.846, 22.388], [5.744, 8.56, 19.117], [9.083, 6.995, 22.81], [5.582, 9.8, 22.742], [2.672, 3.986, 12.496], [2.082, 4.553, 22.763], [5.585, 3.178, 21.295], [3.719, 8.773, 17.238], [5.669, 5.933, 18.754], [9.875, 1.824, 15.259], [0.333, 5.845, 22.388], [7.309, 6.008, 16.879], [3.832, 4.586, 20.809], [0.334, 0.589, 22.378], [1.794, 8.69, 19.128], [8.846, 0.566, 18.085], [2.114, 5.997, 18.944], [0.333, 4.587, 20.808], [5.583, 4.554, 22.763], [7.334, 4.588, 20.808], [2.81, 9.508, 12.215], [0.334, 2.064, 20.999], [9.086, 9.798, 22.743], [2.082, 6.995, 22.808], [0.302, 3.129, 13.038], [3.834, 7.309, 20.993], [0.333, 7.309, 20.991], [9.084, 8.425, 21.275], [9.005, 5.938, 18.806], [9.122, 3.398, 19.081], [2.086, 3.178, 21.294], [9.085, 1.738, 22.816], [7.333, 7.309, 20.992], [7.336, 2.064, 21.0], [3.771, 6.277, 17.044], [5.914, 0.894, 18.711], [0.331, 4.92, 18.691], [5.587, 1.738, 22.817], [2.085, 9.8, 22.743], [2.203, 3.424, 19.058], [9.099, 8.698, 19.164], [3.829, 9.834, 20.79], [8.699, 2.013, 11.702], [3.438, 4.477, 14.572], [6.738, 5.922, 14.272], [7.353, 9.711, 14.593], [9.085, 4.868, 15.095], [7.44, 8.685, 17.162], [10.476, 6.193, 13.959], [8.81, 7.353, 15.287], [0.238, 8.789, 17.076], [0.782, 1.158, 17.842], [2.418, 9.333, 14.845]]}, "structure_after_r2SCAN": {"cell_angstrom": [10.5, 10.5, 28.0], "elements": "Si O O O O Si O Si O O O O O O O O Si O O O O Si Si O Si Si Si Si O O O O O O O O O Si O O O Si Si O O O Si O Si Si Si Si O O Si O O O O O O O Si Si O O Si Si O Si O O O O O O O Hf O O O O O O Hf Hf Hf Hf Hf Hf Hf O O Hf Hf Hf Hf Hf Hf Hf Hf Hf Hf O O O O O Hf O O O Hf O O Hf O O O O O O O O O O O O O Hf O O Hf O O O O O Hf O O O O O Ac Ce O Ac O O Ce O O O O", "tags": "00000110011001011111111110001000100000011011111001110100100101001111111022111212111212111222212111111221221221112122111222122212221122221112211211111111111", "positions_angstrom": [[9.438, 1.567, 7.319], [3.667, 6.087, 7.478], [10.252, 8.343, 5.699], [7.912, 2.169, 7.472], [0.241, 3.894, 8.6], [10.009, 9.269, 11.787], [1.968, 2.951, 14.864], [0.986, 3.529, 7.227], [6.335, 0.138, 7.234], [6.476, 5.914, 11.552], [7.178, 0.532, 10.558], [3.45, 8.221, 9.002], [4.907, 9.695, 5.342], [4.536, 0.076, 10.75], [9.073, 8.654, 8.198], [1.428, 2.327, 10.548], [1.429, 3.626, 11.562], [5.504, 2.259, 11.694], [2.044, 5.92, 14.294], [5.099, 3.013, 14.296], [5.344, 8.459, 15.264], [6.154, 7.236, 10.713], [6.137, 2.527, 13.164], [7.224, 3.727, 12.779], [9.952, 4.805, 9.688], [6.342, 1.71, 7.589], [2.511, 9.424, 8.412], [1.383, 8.343, 5.902], [0.486, 8.745, 13.012], [2.467, 2.821, 7.349], [5.47, 8.047, 7.282], [5.261, 2.635, 6.773], [4.862, 10.278, 13.448], [9.355, 0.16, 6.538], [1.267, 4.969, 6.553], [10.402, 2.577, 6.463], [9.43, 6.233, 8.939], [3.481, 10.419, 5.754], [10.253, 1.352, 8.713], [1.902, 10.402, 9.49], [5.326, 6.584, 9.498], [2.72, 5.62, 6.232], [7.645, 5.891, 15.29], [8.772, 3.979, 10.344], [5.648, 1.905, 9.055], [5.351, 8.283, 11.68], [0.812, 2.093, 14.097], [7.583, 8.795, 5.953], [6.082, 9.27, 6.418], [5.727, 1.158, 10.481], [4.42, 9.599, 12.038], [8.994, 7.691, 9.47], [2.229, 6.995, 5.468], [10.534, 0.21, 11.111], [9.071, 9.065, 6.609], [2.196, 9.582, 5.183], [8.656, 9.679, 12.46], [1.453, 8.596, 7.508], [3.56, 4.339, 5.566], [7.522, 7.837, 10.124], [3.37, 10.364, 7.394], [10.046, 8.174, 10.611], [4.518, 7.212, 8.291], [3.714, 2.834, 6.252], [7.197, 1.42, 13.594], [8.925, 5.798, 12.773], [1.802, 9.584, 13.474], [7.394, 5.317, 12.69], [0.679, 4.898, 10.868], [0.82, 0.982, 9.895], [5.974, 0.549, 16.136], [3.457, 1.497, 5.322], [0.234, 10.197, 20.44], [3.738, 2.423, 20.648], [0.382, 3.977, 16.738], [1.434, 0.689, 13.57], [7.207, 3.28, 16.89], [7.236, 0.951, 22.028], [5.408, 3.786, 18.726], [7.232, 10.197, 20.441], [3.838, 3.946, 16.667], [0.339, 6.62, 16.533], [3.518, 1.338, 16.554], [5.484, 7.358, 22.459], [7.143, 4.886, 18.355], [3.736, 0.949, 22.027], [9.198, 2.684, 16.8], [7.063, 10.331, 18.328], [2.058, 7.96, 17.116], [1.985, 8.788, 20.924], [8.985, 3.541, 20.944], [8.983, 4.915, 22.413], [1.986, 2.101, 22.464], [9.118, 7.842, 17.14], [5.485, 8.788, 20.924], [0.103, 10.323, 18.361], [2.098, 2.734, 16.971], [5.374, 2.3, 17.062], [5.402, 7.769, 17.196], [3.762, 5.251, 18.349], [4.189, 10.13, 15.514], [7.234, 6.208, 22.038], [3.734, 6.208, 22.038], [5.72, 8.913, 18.804], [8.984, 7.357, 22.459], [5.483, 10.162, 22.391], [2.797, 4.001, 12.315], [1.983, 4.915, 22.413], [5.486, 3.54, 20.945], [3.74, 9.088, 17.146], [5.507, 6.252, 18.646], [9.986, 1.935, 14.987], [0.234, 6.207, 22.037], [6.824, 6.08, 16.644], [3.733, 4.948, 20.459], [0.236, 0.951, 22.027], [1.667, 9.046, 18.74], [8.748, 0.902, 17.631], [1.946, 6.374, 18.518], [0.234, 4.949, 20.457], [5.484, 4.916, 22.412], [7.235, 4.95, 20.458], [2.848, 9.246, 12.269], [0.235, 2.426, 20.648], [8.988, 10.16, 22.392], [1.984, 7.357, 22.457], [0.412, 3.056, 12.792], [3.735, 7.671, 20.642], [0.234, 7.671, 20.64], [8.985, 8.787, 20.924], [8.951, 6.245, 18.337], [9.058, 3.737, 18.684], [1.987, 3.54, 20.944], [8.986, 2.1, 22.466], [7.234, 7.671, 20.641], [7.237, 2.426, 20.649], [3.704, 6.596, 16.754], [5.799, 1.276, 18.611], [0.269, 5.215, 18.339], [5.488, 2.1, 22.466], [1.986, 10.162, 22.392], [2.08, 3.794, 18.735], [8.99, 9.065, 18.82], [3.73, 10.196, 20.439], [8.678, 1.927, 11.601], [3.602, 4.589, 14.295], [6.595, 5.805, 14.066], [7.285, 9.636, 14.391], [8.746, 4.698, 15.358], [7.38, 8.813, 16.846], [10.454, 5.841, 14.377], [8.61, 7.23, 15.119], [0.132, 9.123, 16.722], [0.705, 1.53, 17.612], [2.368, 9.163, 14.923]]}, "run_times": ["melt and quench of 2 cells with the learned potential PET-MAD, 64 runs (155 atoms): 1,849 to 4,348 s each on 4 vCPUs (AMD EPYC, Intel Xeon).", "r²SCAN relaxation, 128 runs (155 atoms): 403 to 8,822 s each on 16 vCPUs (AMD EPYC, Intel Xeon).", "HSE06 single point, 4 runs (155 atoms): 722 to 1,228 s each on 16 vCPUs (AMD EPYC, Intel Xeon)."]}